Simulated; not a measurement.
{"formula": "Al8SbAs7", "space_group": "F-43m", "property": "point defect", "of": {"defect": "As vacancy", "site": ["As", "24g", 0.5004, 0.25, 0.25]}, "method": {"name": "r²SCAN supercell at one k-point, searched from several starting structures in PBEsol, corrected for its size, and set against HSE06's band edges, with the energies of the states that are stable or nearly so from a larger supercell of 128 atoms", "program": "VASP 6.6.1, with our DFT code for the band edges and the permittivity, and pydefect 0.10.1 for the correction", "known_error": "Seven anion vacancies' levels were 0.6 eV from measured ones on average; formation energies were 0.5 eV off for Schottky and Frenkel pairs, nearly all in halides, and a like calculation of neutral oxygen vacancies was 0.8 eV off; those tests had no larger supercell."}, "notes": ["The remaining notes are on the crystal's structure and ground state.", "The gap in r²SCAN is typically 20 to 30% too narrow, by our tests.", "With spin–orbit coupling a gap in r²SCAN is usually too narrow, so it needn't be nearer the real one than the gap without."], "values": {"host_band_gap_eV": 1.65, "stable_charges": [1, 0, -1], "transition_levels": [{"charges": "+1/0", "above_valence_band_eV": 1.06, "below_conduction_band_eV": 0.6}, {"charges": "0/-1", "above_valence_band_eV": 1.06, "below_conduction_band_eV": 0.59}], "formation_energy_with_fermi_level_at_valence_band_top_eV": {"+1": 1.87, "0": 2.92, "-1": 3.98}, "formation_energy_with_fermi_level_in_mid_gap_eV": 2.7, "growth_for_these_energies": {"favours_the_defect": "most", "chemical_potentials_from_elements_at_0_K_eV": {"As": -1.25}, "in_equilibrium_with": ["the phases into which the crystal would decompose, in its place", "elemental Al", "solid AlSb from the Materials Project"]}, "opposite_growth": {"chemical_potentials_from_elements_at_0_K_eV": {"As": -0.71}, "in_equilibrium_with": ["the phases into which the crystal would decompose, in its place", "elemental Sb", "solid AlAs from the Materials Project"], "adds_to_formation_energy_eV": 0.54}, "unpaired_electrons": {"+1": 0, "0": 1, "-1": 0}, "capture_of_a_carrier": {"charge_before": 0, "captures": "hole", "zero_phonon_line_eV": 1.06, "relaxation_energy_eV": 0.37, "mean_phonon_energy_meV": 23, "huang_rhys_factor": 16.3, "classical_barrier_to_nonradiative_capture_eV": 0.32, "emission_peak_if_radiative_eV": 0.69, "emission_width_at_300_K_eV": 0.34}}, "structure": {"cell": {"a": 11.485}, "sites": [["Al", "16e", 0.13, 0.13, 0.13], ["Al", "16e", 0.6246, 0.6246, 0.6246], ["Sb", "4a", 0, 0, 0], ["As", "4b", 0.5, 0.5, 0.5], ["As", "24g", 0.5004, 0.25, 0.25]], "relaxed_in": "r²SCAN", "starting_structure": "an ordered model of a disordered alloy, made by putting other elements into a structure from the Materials Project or the Crystallography Open Database and relaxing it with the learned potential PET-OMat"}, "ground_state": {"method": "r²SCAN", "program": "our DFT code", "energy_above_hull_meV_per_atom": 20, "magnetic_order": "none"}, "notes_on_the_results": {"notes": ["Charges from +3 to −1 were calculated, in a supercell of 64 atoms whose images lie 11.5 Å apart. There, at one mean-value k-point, away from Γ, VASP relaxed 31 defect structures with PBEsol, and then, with r²SCAN, the best at each charge that the defect held. A relaxation stops, often at its first step in the second functional, once it is predicted to gain under 4 meV more in the first or 8 meV in the second, and that gain is counted. One that runs out of steps may have up to 50 meV left. The size correction (after Kumagai and Oba) uses a static permittivity of 10.5. Each of two sites of As had its own search through the charges. The numbers here are for the site As2, on which the defect costs least in r²SCAN, to within 0.1 eV, in mid-gap.", "Aligned by the mean electrostatic potential, HSE06's valence-band top lies 0.23 eV below r²SCAN's, and its conduction-band bottom 0.05 eV above r²SCAN's, whose gap is 1.37 eV with the supercell's settings. These values leave out spin–orbit coupling, which narrows the ground state's gap by 0.12 eV. Unless it is said below, a deep level stays put while those edges move, so its depth changes by that edge's shift.", "With r²SCAN, VASP also relaxed the states that are stable or nearly so in a larger supercell, of 128 atoms whose images lie 16.2 Å apart, and corrected them likewise. That changed their energies by −0.04 eV at +1, −0.04 eV at 0 and −0.10 eV at −1. The results include those changes, while the structures, the relaxation that follows a capture and any other state's energy are the first cell's. Counting from the valence-band top, the first cell alone gave (+1/0) at 1.07 eV; (0/−1) at 1.12 eV.", "At a charge of +1, its 4 nearest Al (at first 2.46 to 2.49 Å away) move by up to 0.5 Å outwards and 0.4 Å inwards. At a charge of 0, with one unpaired electron and 46% of the atoms' spin on three Al, its 4 nearest Al (at first 2.46 to 2.49 Å away) move by up to 0.1 Å outwards and 0.4 Å inwards. At a charge of −1, its 4 nearest Al (at first 2.46 to 2.49 Å away) move about 0.3 Å inwards.", "These energies put the crystal 20 meV per atom above its competing phases of other formulas, which is within the functional's error, so it is taken as level with them, which narrows the chemical potentials' range or fixes them.", "At a charge of 0 the defect can capture a hole from the valence-band top, which frees 1.06 eV. The atoms then move, by 3.5 amu^½ Å in mass-weighted distance, and give 0.37 eV to phonons, so the emission peaks at 0.69 eV. Of that relaxation, 0.02 eV is the correction for the cell's size, mostly for the ions' polarisation beyond it. The motion and its forces are only those within the cell. By the forces that set off that motion, the phonons' mean energy is 23 meV, and so the Huang–Rhys factor is 16. That makes the band 0.22 eV wide at half its height in the cold, and 0.34 eV at 300 K. The two states' parabolas cross 0.32 eV up, which is the classical barrier to capture without light. Any error in HSE06's gap passes into these energies. Stiff modes rule the phonons' mean energy, so the Huang–Rhys factor is a lower bound. In our tests in GaN, this method's emission peaks were 0.15 to 0.9 eV too low.", "The levels on the other site are only for information, and are from r²SCAN's energies in the first supercell, counted from HSE06's valence-band top. On As1 it costs 0.49 eV more in mid-gap, and has (+1/0) at 1.09 eV; (0/−1) at 1.18 eV.", "The charge 0 is stable by only 0.01 eV, which is within this method's error, so it may not be stable at all. An element's sites are numbered in the order in which the structure lists them."]}, "run_times": {"this_property": ["Our DFT code, r²SCAN single point (16 atoms, 3×3×3 k-mesh): 7 s on 4 vCPUs (AMD EPYC).", "Our DFT code, HSE06 single point (16 atoms, 4×4×4 k-mesh): 30 s on 16 vCPUs (AMD EPYC).", "Our DFT code, r²SCAN single point with band energies (16 atoms, 4×4×4 k-mesh, bands at 4 k-points): 11 s on 4 vCPUs (AMD EPYC).", "Our DFT code, r²SCAN DFPT Γ-point phonons, permittivity and Born charges with their ground state (16 atoms, 4×4×4 k-mesh, 4×4×4 k-mesh for the density and further k-points of its own for the field's response): 36 s on 16 vCPUs (AMD EPYC).", "pydefect, finite-size charge corrections, 35 runs: 2 to 3 s each on 4 vCPUs, summing to 71 s.", "Its runs, timed or not, include those on the perfect crystal, and any on an element, but not those behind its hull of competing phases."]}}